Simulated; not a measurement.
{"formula": "Sr2Mg5Au3", "space_group": "Cmc2_1", "property": "orbital make-up of the electronic states", "method": {"name": "r²SCAN, with Löwdin's projections of the states", "program": "our DFT code", "known_error": "In our tests on 61 crystals, our DFT code and VASP agreed within 0.05 eV on a centre and 1 point on a share nine times in ten, but another choice of orbitals often changes a share by 10 to 60% of itself, and typically moves a centre by 0.1 eV, or by 0.3 for an early metal's d and 0.7 for a metal's p."}, "notes": ["Our DFT code projects the states on free atoms' orbitals, made orthogonal by Löwdin's method, and our own script averages over energy, so counts and shares are approximate.", "A shell's centre is the mean energy of the middle 80% of its filled states, over all its element's atoms, and its marks are the means around their 10% and 90% points. Its count includes its share of the bonds, so a formally empty shell has one too.", "Energies are from the Fermi level, and states are counted down to −12 eV. A shell may have gaps between its marks, so its centre is a mean and needn't be a level. Weight in a distant band can pull a mark far out, and the centre too.", "Densities of states are of both spins, and are converged to about 5%, except beside narrow peaks and in dips. Those at the Fermi level are averaged over about 0.1 eV, so beside a steep edge they take in its tail.", "The empty d shell of Sr is projected on for the shares, and not for the counts.", "The d shell of Sr is wide enough to take in part of the neighbours' states, so its weight at the Fermi level can be too high.", "These states are calculated without spin–orbit coupling, which would split Au 5d."], "caution": "Some of these results are doubtful; see the notes after them.", "values": {"filled_shells": {"Au 5d": {"electrons_per_atom": 9.8, "centre_eV": -4.95, "lower_mark_eV": -5.3, "upper_mark_eV": -4.6}}, "states_at_the_fermi_level_per_eV_per_atom": 0.52, "mean_states_per_eV_per_atom_in_ranges_from_the_fermi_level": {"−1.5 to 0 eV": 0.37, "−0.3 to 0 eV": 0.48, "0 to 0.3 eV": 0.52, "0 to 1.5 eV": 0.49}, "shares_at_the_fermi_level_percent": {"Sr 4d": 34, "Au 5d": 3, "the rest": 64}, "states_at_the_fermi_level_per_eV_per_atom_of_its_element": {"Sr 4d": 0.87, "Au 5d": 0.044}}, "structure": {"cell": {"a": 4.564, "b": 27.637, "c": 7.641}, "sites": [["Sr", "4a", 0, 0.0263, 0], ["Sr", "4a", 0, 0.324, 0.0661], ["Mg", "4a", 0, 0.0967, 0.3807], ["Mg", "4a", 0, 0.2082, 0.8763], ["Mg", "4a", 0, 0.2114, 0.2617], ["Mg", "4a", 0, 0.3668, 0.5495], ["Mg", "4a", 0, 0.4434, 0.1686], ["Au", "4a", 0, 0.1134, 0.7502], ["Au", "4a", 0, 0.2653, 0.5695], ["Au", "4a", 0, 0.4545, 0.7975]], "relaxed_in": "r²SCAN", "starting_structure": "a calculated one from the Alexandria database"}, "ground_state": {"method": "r²SCAN", "program": "our DFT code", "energy_above_hull_meV_per_atom": 55, "magnetic_order": "none"}, "notes_on_the_results": {"notes": ["Within 1.5 eV of the Fermi level the density of states, per eV and atom and averaged over about 0.1 eV, is highest (0.57) at +0.55 eV. Within 1.5 eV of the Fermi level it is lowest (0.29) at −1.00 eV.", "The rest of the states lies in shells that aren't named, such as most elements' outer s, or in no orbital, as between the atoms. At the Fermi level it is so large that the named shells are a poor description. Most metals' empty p shells aren't projected on, so their neighbours' counts and shares take in part of that weight."]}, "run_times": {"this_property": ["Our DFT code, r²SCAN single point with density of states, 2 runs (20 atoms, 320 k-points, 2,025-point k-mesh for the density of states): 6.2 to 9.3 min each on 16 vCPUs (Intel Xeon).", "Of these, the runs added for the analysis of the shells (methods run: r²SCAN) used 2.5 vCPU-hours.", "Of these, the runs added for the analysis of the Fermi level (methods run: r²SCAN) used 99 vCPU-minutes.", "A calculation may also rest on runs that weren't added for it."]}}